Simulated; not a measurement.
{"formula": "Fe3(BO3)F3", "space_group": "P6_3/m", "property": "orbital make-up of the electronic states", "method": {"name": "r²SCAN+U (U = 2.5 eV on Fe), with Löwdin's projections of the states", "program": "our DFT code", "known_error": "In our tests on eleven compounds of Cr to Ni, VASP's U, which acts on other orbitals than our DFT code's, gave the d states 1 to 9 points more of the valence edge, in one made the lowest empty state another band's, and moved the d states' centre up by up to 0.4 eV and the anion's p down by up to 0.6 in the five where those were compared, while another choice of orbitals often changes a share by 10 to 60% of itself."}, "notes": ["Our DFT code projects the states on free atoms' orbitals, made orthogonal by Löwdin's method, and our own script averages over energy, so counts and shares are approximate.", "A shell's centre is the mean energy of the middle 80% of its filled states, over all its element's atoms, and its marks are the means around their 10% and 90% points. Its count includes its share of the bonds, so a formally empty shell has one too.", "What a shell has below the lowest energy that is counted, as in the 2s bands of N, O and F, is left out, so its count can be short.", "Energies are from the valence-band top, and states are counted down to −12 eV. A shell may have gaps between its marks, so its centre is a mean and needn't be a level. Weight in a distant band can pull a mark far out, and the centre too.", "The U lowers the filled states of the shell that it acts on and raises the empty ones, so these figures depend on its size.", "The shares of the highest filled and the lowest empty state are means over any states that are degenerate with them. Those within 0.3 eV can differ, since a flatter band nearby can outweigh that state.", "The remaining notes are on the crystal's structure and ground state.", "In our tests on oxides, the gap in r²SCAN with a U missed measured ones by 0.5 eV on average, and was about as often too wide as too narrow.", "r²SCAN+U can choose the wrong magnetic order, or give one to a crystal that really has none."], "caution": "Some of these results are doubtful; see the notes after them.", "values": {"filled_shells": {"Fe 3d": {"electrons_per_atom": 6.2, "centre_eV": -3.25, "lower_mark_eV": -6.5, "upper_mark_eV": -0.3}, "B 2p": {"electrons_per_atom": 1.0, "centre_eV": -6.3, "lower_mark_eV": -7.5, "upper_mark_eV": -3.7}, "O 2p": {"electrons_per_atom": 5.1, "centre_eV": -4.76, "lower_mark_eV": -7.8, "upper_mark_eV": -1.9}, "F 2p": {"electrons_per_atom": 5.7, "centre_eV": -5.48, "lower_mark_eV": -6.9, "upper_mark_eV": -3.3}}, "shares_within_0.3_eV_of_the_valence_band_top_percent": {"Fe 3d": 94, "O 2p": 3, "F 2p": 2, "the rest": 1}, "shares_within_0.3_eV_of_the_conduction_band_bottom_percent": {"Fe 3d": 10, "F 2p": 2, "O 2p": 2, "the rest": 86}, "shares_of_the_highest_filled_state_percent": {"Fe 3d": 97, "O 2p": 2, "F 2p": 1}, "shares_of_the_lowest_empty_state_percent": {"Fe 3d": 5, "F 2p": 1, "O 2p": 1, "the rest": 93}}, "structure": {"cell": {"a": 8.887, "c": 3.342}, "sites": [["Fe", "6h", 0.3691, 0.0306, 0.25], ["B", "2c", "1/3", "2/3", 0.25], ["O", "6h", 0.1553, 0.6007, 0.25], ["F", "6h", 0.2947, 0.2064, 0.25]], "relaxed_in": "r²SCAN+U (U = 2.5 eV on Fe)", "starting_structure": "a calculated one from the Open Quantum Materials Database"}, "ground_state": {"method": "r²SCAN+U", "program": "our DFT code", "energy_above_hull_meV_per_atom": 0, "magnetic_order": "antiferromagnetic"}, "notes_on_the_results": {"notes": ["The rest of the states lies in shells that aren't named, such as most elements' outer s, or in no orbital, as between the atoms. At the conduction-band bottom it is so large that the named shells are a poor description. Most metals' empty p shells aren't projected on, so their neighbours' counts and shares take in part of that weight.", "The remaining notes are on the crystal's structure and ground state.", "The lowest calculated mixture of competing phases rests on the fitted energy of Fe, with which that metal's compounds are usually off by 0.1 eV for each of its atoms, and seldom by over 0.3. Alloys and other metal-rich compounds of Fe are left out in r²SCAN+U, and one of them might lower the mixture.", "The electrons with a U may settle in several states, and this is the lowest that a search found in this cell."]}, "run_times": {"this_property": ["Our DFT code, r²SCAN+U single point with density of states (20 atoms, 128 k-points, 1,088-point k-mesh for the density of states, spin-polarised): 83 s on 16 vCPUs (AMD EPYC)."]}}